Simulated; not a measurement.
{"formula": "CoAuF6", "space_group": "P-1", "property": "band gap and magnetic moments under pressure", "method": {"name": "r²SCAN+U+rVV10 (U = 2.3 eV on Co), from cells of slightly less and more volume with the shape and atoms relaxed, at 0 K", "program": "dft", "known_error": "In our tests of r²SCAN on nine mostly stiff crystals without moments, the gap's dE/d ln V was on average 1.0 eV from the measured one and its dE/dP 7 meV per GPa, though a soft crystal's error per GPa can be many times that, and those tests say nothing of a magnet's slopes."}, "notes": ["Its molecules, chains or layers are only weakly bound to one another, so the modulus, and any slope per GPa, is rough.", "The slopes leave out spin–orbit coupling, which can change them.", "The remaining notes are on the crystal's structure and ground state.", "In our tests on five chlorides and bromides, the gap in r²SCAN with a U was up to 1.5 eV too narrow. We have tested no fluoride, whose gap may be several eV too narrow.", "r²SCAN+U+rVV10 can choose the wrong magnetic order, or give one to a crystal that really has none."], "caution": "Some of these results are doubtful; see the notes after them.", "values": {"gap_slope_with_pressure_meV_per_GPa": -32.0, "gap_slope_with_log_volume_eV": 0.98, "least_direct_gap_slope_with_log_volume_eV": 0.84, "log_moment_slope_with_log_volume": 0.02, "hydrostatic_bulk_modulus_GPa": 30.7}, "structure": {"cell": {"a": 4.855, "b": 5.247, "c": 5.343, "alpha": 111.47, "beta": 91.17, "gamma": 121.39}, "sites": [["Co", "1a", 0, 0, 0], ["Au", "1f", 0.5, 0, 0.5], ["F", "2i", 0.081, 0.8152, 0.2465], ["F", "2i", 0.2455, 0.8499, 0.7507], ["F", "2i", 0.3731, 0.3923, 0.2036]], "relaxed_in": "r²SCAN+U+rVV10 (U = 2.3 eV on Co)", "starting_structure": "a calculated one from the Alexandria database"}, "ground_state": {"method": "r²SCAN+U+rVV10", "program": "dft", "energy_above_hull_meV_per_atom": 14, "band_gap_eV": 1.81, "band_gap_with_spin_orbit_eV": 1.75, "magnetic_order": "antiferromagnetic"}, "notes_on_the_results": {"notes": ["With 2% less and more volume (steps of 0.02 in ln V), and the shape and atoms relaxed, in the same magnetic order, the pressure changes by +0.69 and −0.54 GPa, which is a bulk modulus of 30.7 GPa. Each 1% of volume changes a by 0.15%, b by 0.35% and c by 0.20%, and the angles too.", "The r²SCAN+U+rVV10 gap changes by −22 meV when squeezed and by +18 meV when stretched, so dE/d ln V is 0.98 eV and dE/dP is −32.0 meV per GPa.", "The least direct gap changes by −19 meV when squeezed and by +15 meV when stretched, so its dE/d ln V is 0.84 eV and its dE/dP is −27.4 meV per GPa.", "The integral of the spin density's size, which is 0.51 μB per atom, changes by −0.05% when squeezed and by +0.04% when stretched, so d ln m/d ln V is 0.02.", "A slope of under 1 eV in the volume is within the method's error, so even its sign is unsure."]}, "run_times": {"this_property": ["r²SCAN+U+rVV10 relaxation in a fixed cell, 11 runs (16 atoms, 192 k-points, spin-polarised): from 41 s (2 steps) to 1.7 min (5 steps) on 16 vCPUs (AMD EPYC), summing to 13 min.", "r²SCAN+U+rVV10 single point with band energies, 3 runs (16 atoms, 192 k-points, bands at 94 k-points, spin-polarised): 22 to 29 s each on 16 vCPUs (AMD EPYC), summing to 80 s.", "Together these used 3.7 vCPU-hours."]}}